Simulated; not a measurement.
{"formula": "FeScO3", "space_group": "R3c", "property": "lattice thermal conductivity", "of": {"temperature_K": 300}, "method": {"name": "the phonons' Boltzmann equation with three-phonon, four-phonon and isotope scattering but none by spins, and wave-like tunnelling between branches, on forces from r²SCAN+U", "program": "The DFT code, phono3py 4.13 and FourPhonon 1.3, with our own scripts for the force constants", "known_error": "In our test of r²SCAN near 300 K on 44 crystals that are bonded in three dimensions, it lay typically 13% above single crystals' measured values and 50% above polycrystals', and one in ten was off by a factor of 2. None of those was a metal or a magnet, or held hydrogen."}, "notes": ["The crystal is taken as perfectly ordered, and any mixing of its elements on one kind of site, as in a solid solution, would usually lower the conductivity, and greatly if their masses differ widely.", "The conductivity is a mean over directions, for the perfect lattice as it is at 0 K, whether or not that survives to this temperature.", "The force constants were fitted to the forces in 142 randomly displaced supercells, with Born charges found by perturbation theory with PBEsol+U, on the crystal as relaxed in that, with a U of 3.5 eV on Fe.", "The forces are those of the antiferromagnetic state that was calculated, at 0 K. Heat that the spins carry is left out, and so is their scattering of phonons. That scattering would lower the lattice's part, above all where the spins are disordered. In our test at 300 K, MnF₂, MnO and MnTe, and NiO and Fe₂O₃ with a U, came out at 0.7 to 1.4 times their measured conductivities, but Cr₂O₃ at 3.4 times.", "The strongest bonds set the cubic forces' share, which says little of a loosely held atom.", "The carriers' medians are weighted by the heat that each mode carries, and that of the free path needn't be the product of the other two. These medians follow whichever modes still carry the heat, so more scattering can raise them.", "Branches are counted from the lowest at each wavevector.", "The phonons' mesh has 1,089 wavevectors, and a listed mode's share of the heat is that of all its equivalent wavevectors together. The modes nearest Γ also stand for the longer waves that the mesh misses, so their shares, and those of the lowest frequencies, depend on the mesh.", "Tunnelling between branches is in the conductivity, and is left out of the shares of the heat and of the medians.", "The grains' walls are taken to scatter every phonon. The values by axis within one grain have the bulk crystal's tunnelling.", "The heat capacity and the diffusivity too are the vibrations' alone.", "Wavevectors q are in the reciprocal axes of the conventional cell.", "The remaining notes are on the crystal's structure and ground state.", "The measured crystal that matches it was made under high pressure, and may be only metastable at normal pressure.", "Another structure of this formula, one from the Materials Project in space group P6_3cm, lies 8 meV per atom below the crystal.", "A real form can lie above another if it is made at high pressure or temperature. DFT can also misrank two forms, as r²SCAN puts rutile above anatase, and hcp Co above bcc.", "In our tests on oxides, the gap in r²SCAN with a U missed measured ones by 0.5 eV on average, and was about as often too wide as too narrow.", "r²SCAN+U can choose the wrong magnetic order, or give one to a crystal that really has none."], "values": {"conductivity_W_per_m_K": 12, "conductivity_by_axis_W_per_m_K": {"a": 12, "b": 12, "c": 12}, "isotopically_pure_conductivity_W_per_m_K": 12, "conductivity_in_100_nm_grains_W_per_m_K": 7.6, "conductivity_by_axis_within_one_100_nm_grain_W_per_m_K": {"a": 7.7, "b": 7.7, "c": 7.4}, "frequency_below_which_heat_is_carried_in_100_nm_grains_cm-1": {"50%": 122, "90%": 272}, "percent_of_heat_by_the_lowest_three_branches_in_100_nm_grains": 67, "lattice_thermal_diffusivity_mm2_per_s": 4.2, "isochoric_heat_capacity_MJ_per_m3_K": 2.93, "heat_carriers": {"median_free_path_nm": 45, "median_speed_km_per_s": 4.1, "median_lifetime_ps": 10, "percent_of_heat_capacity_that_carries_half_the_heat": 0.81}, "frequency_below_which_heat_is_carried_cm-1": {"50%": 85, "90%": 237}, "percent_of_heat_by_frequency_cm-1": {"0 to 50": 19, "50 to 100": 37, "100 to 150": 19, "150 to 200": 10, "200 to 250": 6, "250 to 300": 3, "over 300": 5}, "percent_of_heat_by_branch": {"1": 21, "2": 31, "3": 27, "4": 3, "5": 2, "6": 3, "7 to 30": 13}, "modes_that_carry_the_most_heat": [{"branch": 3, "at": "q = (1/11, 0, 0)", "equivalent_wavevectors": 6, "frequency_cm-1": 58, "speed_km_per_s": 8.5, "lifetime_ps": 38, "percent_of_heat": 7.7}, {"branch": 1, "at": "q = (1/11, 0, 0)", "equivalent_wavevectors": 6, "frequency_cm-1": 29, "speed_km_per_s": 4.3, "lifetime_ps": 79, "percent_of_heat": 4.2}, {"branch": 2, "at": "q = (1/11, 0, 1/3)", "equivalent_wavevectors": 6, "frequency_cm-1": 45, "speed_km_per_s": 4.3, "lifetime_ps": 78, "percent_of_heat": 4.2}, {"branch": 3, "at": "q = (0, 0, 1/3)", "equivalent_wavevectors": 2, "frequency_cm-1": 61, "speed_km_per_s": 7.5, "lifetime_ps": 41, "percent_of_heat": 3.1}, {"branch": 1, "at": "q = (0, 1/11, 1/3)", "equivalent_wavevectors": 6, "frequency_cm-1": 44, "speed_km_per_s": 4.2, "lifetime_ps": 57, "percent_of_heat": 2.9}, {"branch": 3, "at": "q = (1/11, 0, 1/3)", "equivalent_wavevectors": 6, "frequency_cm-1": 85, "speed_km_per_s": 7.9, "lifetime_ps": 14, "percent_of_heat": 2.6}, {"branch": 2, "at": "q = (0, 1/11, 1/3)", "equivalent_wavevectors": 6, "frequency_cm-1": 48, "speed_km_per_s": 4.5, "lifetime_ps": 39, "percent_of_heat": 2.3}, {"branch": 2, "at": "q = (1/11, 0, 0)", "equivalent_wavevectors": 6, "frequency_cm-1": 29, "speed_km_per_s": 4.3, "lifetime_ps": 41, "percent_of_heat": 2.2}], "heat_capacity_weighted_anharmonic_linewidth_percent_of_frequency": 1.8, "cubic_forces_at_classical_thermal_displacements_percent_of_harmonic": 15, "four_phonon_percent_of_heat_carrying_phonons_scattering": 5, "tunnelling_percent_of_conductivity": 4}, "structure": {"cell": {"a": 5.202, "c": 13.935}, "sites": [["Fe", "6a", 0, 0, 0], ["Sc", "6a", 0, 0, 0.2113], ["O", "18b", 0.0194, 0.3104, 0.1036]], "relaxed_in": "r²SCAN+U (U = 2.5 eV on Fe)", "starting_structure": "a measured one from the Crystallography Open Database"}, "ground_state": {"method": "r²SCAN+U", "program": "dft", "energy_above_hull_meV_per_atom": 31, "magnetic_order": "antiferromagnetic"}, "notes_on_the_results": {"notes": ["The conductivity would be 5% higher without four-phonon scattering, and unchanged in the relaxation-time approximation.", "Our own correction for the longest sound waves, which phono3py's mesh samples poorly, gives 13% of the conductivity.", "Tunnelling isn't calculated again for the mean values without four-phonon scattering, with one isotope of each element and in grains, but is held at 0.50 W/(m K).", "By the fitted force constants, the lowest optical mode at Γ is 187 cm⁻¹, moving the atoms mostly along c, with 60% of its kinetic energy on Fe and 39% on Sc; and the lowest mode of the waves that double the cell, at q = (0, 1/2, 1), is 125 cm⁻¹, with 46% of its kinetic energy on Fe, 34% on Sc and 20% on O.", "A separate calculation of its harmonic spectrum, by frozen waves, found no imaginary mode at its own wavevectors."]}, "run_times": {"this_property": ["Drawing of randomly displaced supercells: 2 s on 4 vCPUs (AMD EPYC).", "r²SCAN+U single point, 110 runs (spin-polarised): from 10 s (40 atoms, 2×2×2 k-mesh) to 28 s (50 atoms, 16 k-points) on 16 vCPUs (AMD EPYC), summing to 28 min.", "r²SCAN+U single point, 36 runs (30 atoms, spin-polarised): from 17 s to 30 s (both of those: 12 k-points) on 4 vCPUs (AMD EPYC), summing to 13 min.", "PBEsol+U single point, 2 runs (10 atoms, spin-polarised): 7 s (108 k-points) and 14 s (7×7×7 k-mesh) on 4 vCPUs.", "PBEsol+U relaxation (10 atoms, 108 k-points, spin-polarised, 5 steps): 30 s on 4 vCPUs (AMD EPYC 7R43).", "PBEsol+U single point with band energies, 4 runs (10 atoms, 7×7×7 k-mesh, spin-polarised): from 14 s (bands at 45 k-points) to 40 s (bands at 61 k-points) on 4 vCPUs (Intel Xeon), summing to 94 s.", "PBEsol+U DFPT permittivity and Born charges with their ground state (10 atoms, 162 k-points, 648-point k-mesh for the field's response in a reduced basis, 1,944-point k-mesh for the sum of the electric susceptibility, spin-polarised): 2.7 min on 16 vCPUs (AMD EPYC).", "phono3py and FourPhonon, phonon Boltzmann transport with three-phonon scattering and randomly sampled four-phonon processes, after a fit of force constants to given forces (10 atoms, 1,089 three-phonon q-points): 4.2 min on 16 vCPUs (AMD EPYC).", "Together these used 10 vCPU-hours."]}}